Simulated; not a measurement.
{"series": "C on La's site in different crystals", "what_changes": "the host, in order of its band gap", "about": "These values are gathered from the members' own records, and the series may have further members that aren't given here. A pair of members is compared in the methods that have both. The methods disagree on it if two put it in opposite orders, each by more than any stated margin, and it's otherwise too close to tell if one is within that margin. Signs are counted likewise. A percentage is null where the mean size is within the margin. Agreement between methods doesn't show that they're right.", "quantities": [{"quantity": "the donor level, at which it stops being positive, in eV below the conduction-band bottom", "methods_and_checks": ["Each member is one guest atom in a supercell at one k-point, corrected for the cell's size, and usually by a larger cell in r²SCAN, which in narrow gaps has four. With VASP its structures were searched for in PBEsol and relaxed in r²SCAN, with rVV10 where that is named. The hybrids HSE06 and DD-RSH-CAM, in our DFT code, start mainly from those and from each other's, and r²SCAN's levels are set against HSE06's band edges, so the three aren't independent. Spin–orbit coupling is left out. Where an element has several sites, members may be on different ones. A value that isn't settled is left out, and the members' own records have further doubts. On 104 measured levels r²SCAN was 14% of the gap off on average, which passed our mark. It missed on 3d metals on a site and in Ge. On 105 measured levels HSE06 was 13% of the gap off on average, which passed our mark. It missed on 3d metals on a site, on interstitials and in Ge. On 98 measured levels DD-RSH-CAM was 16% of the gap off on average, which passed our mark. It missed on 3d metals on a site, on interstitials, in Ge, on single acceptors, on interstitial hydrogen and on 3d metals. The tests of the method as it's run here weren't blind: the calculation, and our rules for which values count, were refined after results on those cases had been seen, though nothing was fitted to them. In earlier blind tests against measurement, all three passed our mark on hydrogen and missed it on single donors, and r²SCAN passed it on 3d metals and missed it on single acceptors. A level in the gap is never negative, so the tally of signs says nothing here."], "members": [{"member": "La2O3 (Ia-3)", "note": "It is (+1/−1) in each method.", "r²SCAN": 1.56, "HSE06": 1.39, "DD-RSH-CAM": 1.58}, {"member": "La2O3 (P-3m1)", "note": "It is (+1/−3) in r²SCAN and HSE06. It is (+1/−4) in DD-RSH-CAM.", "r²SCAN": 1.44, "HSE06": 1.27, "DD-RSH-CAM": 1.52}, {"member": "LaAlO3 (R-3c)", "note": "It is (+1/−1) in each method.", "r²SCAN": 2.31, "HSE06": 2.2, "DD-RSH-CAM": 2.33}], "agreement": {"margin": 0.05, "all methods": {"on_each_member's_sign": {"agree": 3, "disagree": 0}, "on_each_pair's_order": {"agree": 3, "disagree": 0}}, "HSE06 against r²SCAN": {"on_each_member's_sign": {"agree": 3, "disagree": 0}, "on_each_pair's_order": {"agree": 3, "disagree": 0}, "mean_difference": -0.15, "mean_absolute_difference_as_percent_of_the_mean_size": 8.5, "mean_absolute_difference_in_changes_between_members_as_percent_of_their_mean_size": 6.9}, "DD-RSH-CAM against r²SCAN": {"on_each_member's_sign": {"agree": 3, "disagree": 0}, "on_each_pair's_order": {"agree": 3, "disagree": 0}, "mean_difference": 0.04, "mean_absolute_difference_as_percent_of_the_mean_size": 2.3, "mean_absolute_difference_in_changes_between_members_as_percent_of_their_mean_size": 6.9}}}, {"quantity": "the acceptor level, at which it turns negative, in eV above the valence-band top", "methods_and_checks": ["Each member is one guest atom in a supercell at one k-point, corrected for the cell's size, and usually by a larger cell in r²SCAN, which in narrow gaps has four. With VASP its structures were searched for in PBEsol and relaxed in r²SCAN, with rVV10 where that is named. The hybrids HSE06 and DD-RSH-CAM, in our DFT code, start mainly from those and from each other's, and r²SCAN's levels are set against HSE06's band edges, so the three aren't independent. Spin–orbit coupling is left out. Where an element has several sites, members may be on different ones. A value that isn't settled is left out, and the members' own records have further doubts. On 104 measured levels r²SCAN was 14% of the gap off on average, which passed our mark. It missed on 3d metals on a site and in Ge. On 105 measured levels HSE06 was 13% of the gap off on average, which passed our mark. It missed on 3d metals on a site, on interstitials and in Ge. On 98 measured levels DD-RSH-CAM was 16% of the gap off on average, which passed our mark. It missed on 3d metals on a site, on interstitials, in Ge, on single acceptors, on interstitial hydrogen and on 3d metals. The tests of the method as it's run here weren't blind: the calculation, and our rules for which values count, were refined after results on those cases had been seen, though nothing was fitted to them. In earlier blind tests against measurement, all three passed our mark on hydrogen and missed it on single donors, and r²SCAN passed it on 3d metals and missed it on single acceptors. A level in the gap is never negative, so the tally of signs says nothing here."], "members": [{"member": "La2O3 (Ia-3)", "note": "It is (+1/−1) in each method.", "r²SCAN": 3.37, "HSE06": 3.56, "DD-RSH-CAM": 4.63}, {"member": "La2O3 (P-3m1)", "note": "It is (+1/−3) in r²SCAN and HSE06. It is (+1/−4) in DD-RSH-CAM.", "r²SCAN": 3.85, "HSE06": 3.96, "DD-RSH-CAM": 4.71}, {"member": "LaAlO3 (R-3c)", "note": "It is (+1/−1) in each method.", "r²SCAN": 3.01, "HSE06": 3.28, "DD-RSH-CAM": 4.09}], "agreement": {"margin": 0.05, "all methods": {"on_each_member's_sign": {"agree": 3, "disagree": 0}, "on_each_pair's_order": {"agree": 3, "disagree": 0}}, "HSE06 against r²SCAN": {"on_each_member's_sign": {"agree": 3, "disagree": 0}, "on_each_pair's_order": {"agree": 3, "disagree": 0}, "mean_difference": 0.19, "mean_absolute_difference_as_percent_of_the_mean_size": 5.6, "mean_absolute_difference_in_changes_between_members_as_percent_of_their_mean_size": 19.0}, "DD-RSH-CAM against r²SCAN": {"on_each_member's_sign": {"agree": 3, "disagree": 0}, "on_each_pair's_order": {"agree": 3, "disagree": 0}, "mean_difference": 1.07, "mean_absolute_difference_as_percent_of_the_mean_size": 31.3, "mean_absolute_difference_in_changes_between_members_as_percent_of_their_mean_size": 47.6}}}, {"quantity": "formation energy from the elements at 0 K, with the Fermi level in mid-gap, in eV", "methods_and_checks": ["The guest comes from its element at 0 K, and any atom that it replaces returns to its own, so no compound limits their chemical potentials. The Fermi level is in the middle of HSE06's gap, and each method has its own lowest charge there. The elements have r²SCAN's structures and magnetic orders in each method, but for weak moments and moves worth under 0.05 eV, and any change that r²SCAN found in a larger supercell is added in each. Unless it's noted otherwise, the r²SCAN and rev-vdW-DF2 values are VASP's, shifted by our DFT code's difference from it on single points in r²SCAN. The HSE06 value comes from the same code and supercells as its levels, with no dispersion forces. The rev-vdW-DF2 value comes from single points in VASP on r²SCAN's structures and spins, at each charge within 0.5 eV of the lowest in r²SCAN. HSE06's and rev-vdW-DF2's formation energies haven't been checked against measurements."], "members": [{"member": "La2O3 (Ia-3)", "note": "HSE06's value rests on elemental La, and a hybrid is poorly suited to a metal with partly filled d bands. The shift of VASP's values is 0.27 eV downwards.", "r²SCAN": 7.43, "HSE06": 6.9, "rev-vdW-DF2": 7.38}, {"member": "La2O3 (P-3m1)", "note": "HSE06's value rests on elemental La, and a hybrid is poorly suited to a metal with partly filled d bands. The shift of VASP's values is 0.27 eV downwards.", "r²SCAN": 7.31, "HSE06": 6.77, "rev-vdW-DF2": 7.23}, {"member": "LaAlO3 (R-3c)", "note": "HSE06's value rests on elemental La, and a hybrid is poorly suited to a metal with partly filled d bands. The shift of VASP's values is 0.33 eV downwards.", "r²SCAN": 10.92, "HSE06": 10.35, "rev-vdW-DF2": 10.66}], "agreement": {"margin": 0.1, "all methods": {"on_each_member's_sign": {"agree": 3, "disagree": 0}, "on_each_pair's_order": {"agree": 3, "disagree": 0}}, "HSE06 against r²SCAN": {"on_each_member's_sign": {"agree": 3, "disagree": 0}, "on_each_pair's_order": {"agree": 3, "disagree": 0}, "mean_difference": -0.547, "mean_absolute_difference_as_percent_of_the_mean_size": 6.4, "mean_absolute_difference_in_changes_between_members_as_percent_of_their_mean_size": 1.1}, "rev-vdW-DF2 against r²SCAN": {"on_each_member's_sign": {"agree": 3, "disagree": 0}, "on_each_pair's_order": {"agree": 3, "disagree": 0}, "mean_difference": -0.13, "mean_absolute_difference_as_percent_of_the_mean_size": 1.5, "mean_absolute_difference_in_changes_between_members_as_percent_of_their_mean_size": 5.8}}}]}